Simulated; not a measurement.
{"formula": "BiVS2", "space_group": "P-1", "property": "band gap", "method": {"name": "HSE06, without phonons or spin–orbit coupling", "program": "dft", "known_error": "In our tests HSE06 left no gap in two magnets that are measured to have one of about 1 eV or more."}, "notes": ["The calculation keeps the crystal's symmetry, so it could miss a gap that needs orbitals or charges to order, or atoms to pair.", "The remaining notes are on the crystal's structure and ground state.", "Without a U, r²SCAN can turn an insulating sulfide or selenide with moments into a metal, as r²SCAN did GaV₄S₈ in our tests, though most such metals had no gap in HSE06 either.", "r²SCAN can give a metal moments that are too large, or that the real one lacks, and can choose the wrong order."], "values": {"band_gap_eV": 0.0}, "structure": {"cell": {"a": 3.418, "b": 6.144, "c": 8.475, "alpha": 78.71, "beta": 88.47, "gamma": 89.93}, "sites": [["Bi", "2i", 0.1832, 0.2544, 0.4893], ["V", "2i", 0.2523, 0.7625, 0.0021], ["S", "2i", 0.2339, 0.375, 0.1565], ["S", "2i", 0.2563, 0.1299, 0.8304]], "relaxed_in": "r²SCAN", "starting_structure": "a calculated one from the Alexandria database"}, "ground_state": {"method": "r²SCAN", "program": "dft", "energy_above_hull_meV_per_atom": 53, "band_gap_eV": 0.0, "band_gap_with_spin_orbit_eV": 0.0, "magnetic_order": "antiferromagnetic"}, "run_times": {"this_property": ["HSE06 single point with band energies, 2 runs (16 atoms, 48 k-points, bands at 10 k-points, spin-polarised): 9.1 to 12 min each on 32 vCPUs (AMD EPYC).", "PBEsol+U single point, 6 runs (16 atoms, 10 k-points, spin-polarised): 8 to 15 s each on 4 vCPUs (AMD EPYC), summing to 75 s.", "PBEsol+U search for the lowest filling of the orbitals (16 atoms, 10 k-points, spin-polarised, light settings): 82 s on 4 vCPUs (AMD EPYC).", "Together these used 11 vCPU-hours."]}}